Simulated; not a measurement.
{"formula": "Pu3Pd4", "space_group": "R-3", "property": "optical response and colour of a metal", "method": {"name": "r²SCAN", "program": "dft", "known_error": "In our tests on 21 metals, its reflectance near 633 nm missed the measured one by 4 percentage points in the median, but by 19 to 28 in copper, TiN and AuAl₂, and in an earlier test by 38 in VN."}, "notes": ["The spectrum is that of independent particles, without local fields or spin–orbit coupling. The free electrons' damping isn't calculated, but taken as 0.1 eV. The transitions between bands are smeared by 0.1 eV, and their lifetimes, which would smooth peaks and dips, are left out.", "A reflectance is a flat surface's at normal incidence, and the colour is that of its mirror reflection in daylight. They and ε are means over polarisations. The film is free-standing and has that mean ε, and the sunlight is AM1.5G. The sphere is far smaller than the wavelength, and a value for a range is a mean over photon energy.", "These are the figures of the magnetic order that is given, and can change much with that order. The plasma energy and colour can be far off if the moments are false. Correlation, which makes the electrons of a narrow f band heavier, is left out, so the real plasma energies are probably lower. r²SCAN misplaces the f levels of Pu, so the transitions from or to them are unreliable.", "The lowest plasmon is taken as the first energy at which ε₁ rises through zero with an ε₂ under 2, or under 5 if that zero is sharp. The strongest peak of energy loss can lie far higher. Over 8 eV ε₁ often grazes zero, so the plasmon can be many eV wide, and another zero could have counted. Its energy hasn't been tested against measurement.", "The remaining notes are on the crystal's structure and ground state.", "A partly filled 5f shell has several states in r²SCAN, and a calculation can end in one that is up to 0.1 eV per atom above the lowest, with another gap and another ranking of the magnetic orders. In our tests, r²SCAN's volumes for metals with moments on plutonium ran from 6% too small to 10% too large.", "The ground state's moments on plutonium are the spins alone, without the orbital moments that spin–orbit coupling brings. The real moments on plutonium, and their order, may be quite different, and in many such metals they vanish.", "DFT can miss strong correlation in the 5f bands of plutonium, so the real states at the Fermi level may be quite different.", "r²SCAN can give a metal moments that are too large, or that the real one lacks, and can choose the wrong order."], "caution": "The crystal's structure or ground state is in some doubt; see the notes after the results.", "structure": {"cell": {"a": 13.501, "c": 5.729}, "sites": [["Pu", "18f", 0.0461, 0.2117, 0.241], ["Pd", "3a", 0, 0, 0], ["Pd", "3b", 0, 0, 0.5], ["Pd", "18f", 0.056, 0.2748, 0.7261]], "relaxed_in": "r²SCAN", "starting_structure": "a measured one from the Crystallography Open Database"}, "values": {"unscreened_plasma_energy_of_free_electrons_eV": 2.25, "least_unscreened_plasma_energy_over_polarisations_eV": 1.97, "polarisation_of_plasmon_and_onset": "along c", "lowest_plasmon_eV": 11.04, "interband_onset_eV": null, "reflectance_percent": {"450 nm": 46, "550 nm": 51, "633 nm": 55, "650 nm": 56}, "permittivity_at_633_nm": {"ε1": -1.6, "ε2": 19}, "interband_ε2": {"0.5 eV": 55, "0.75 eV": 48, "1 eV": 40, "1.25 eV": 32, "1.5 eV": 28, "2 eV": 19, "3 eV": 13, "5 eV": 8.9}, "plasmonic_quality_−ε1/ε2_at_633_nm": 0.08, "colour_CIELAB": {"L*": 77, "a*": 1, "b*": 5, "C*": 6}, "sunlight_absorbed_by_an_opaque_piece_percent": 44, "daylight_through_a_10_nm_film_percent": 27, "width_of_hyperbolic_range_eV": 0.0, "absorption_of_a_small_sphere_in_water_um2_per_um3": {"400 to 700 nm": 16, "700 to 1350 nm": 4.8}, "mean_interband_ε2_from_800_to_2500_nm": 40}, "ground_state": {"method": "r²SCAN", "program": "dft", "energy_above_hull_meV_per_atom": null, "magnetic_order": "ferromagnetic", "kind_of_order_is_decided_in_this_method": false}, "notes_on_the_results": {"notes": ["The DFT code found the electrons' ground state again for the spectrum, with its own PAW datasets, at the structure that an earlier build had relaxed. The spectrum's ε₁ includes, at each photon energy, the part from the empty bands above those that are summed, and from the atoms' cores where their datasets allow that.", "The free electrons' plasma energy is 2.25 eV (2.0 across c and 2.7 along c). The plasmon is given for light polarised along c, where the crystal conducts best. That polarisation's ε₁ first rises through zero at 0.56 eV, but with an ε₂ of 51 that is too damped to count as a plasmon. The lowest zero that is sharp, or has little loss, is the plasmon at 11.04 eV.", "For light polarised along c, the ε₂ of the transitions between bands is already over 1 at 0.3 eV, the lowest energy that is looked at, so no onset is given. A clear window, in which it stays under 1 just above the plasmon, is looked for only where the plasmon lies under 5 eV.", "The absorption of a small sphere of it in water has no strong, clear peak between 0.5 and 5 eV, but rises to 58 μm² per μm³ by 5 eV. The sphere's plasmon needs ε₁ near −3.5 and a small ε₂.", "From 3.32 eV to 4.14 eV, ε₁ is negative for one polarisation and positive for another, and that is the widest of several such stretches. But to count as hyperbolic it has to be larger in size than ε₂ in both, and no such range is 0.05 eV wide. Within that stretch it comes nearest at 3.68 eV, where ε is 0.62 + 11i across c and −0.99 + 12i along c.", "The remaining notes are on the crystal's structure and ground state.", "The magnetic order is undecided, since the lowest states are too close to rank with confidence."]}, "run_times": {"this_property": ["r²SCAN single point with independent-particle optics (14 atoms, 320 k-points, 216 empty bands, k·p interpolation between the k-points, spin-polarised): 39 min on 16 vCPUs (Intel Xeon)."]}}